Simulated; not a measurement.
{"formula": "AgSO3", "space_group": "P2_1/c", "property": "Bader charges", "method": {"name": "r²SCAN, with Bader's analysis of the density", "program": "our DFT code", "known_error": "In our tests on over 100 crystals, our DFT code's and VASP's mean charges of an element differed by 0.01 e in the median, and by about 0.3 e at most, in perchlorates, where our DFT code's match a calculation with all the electrons."}, "notes": ["A Bader charge is not an oxidation state: in a salt it's usually smaller, and in an alloy it also counts how the atoms share the space.", "Our own script averages the atoms' charges, and gives any maximum of the density on a bond between two like atoms of a non-metal or metalloid to those atoms.", "The remaining notes are on the crystal's structure and ground state.", "r²SCAN puts Cu's and Ag's filled d levels too high, so such a compound's gap is typically 0.8 to 1.5 eV too narrow, and can close."], "values": {"mean_charges_e": {"Ag": 0.78, "S": 3.27, "O": -1.35}, "mean_basin_volumes_Å3": {"Ag": 20.2, "S": 5.4, "O": 16.0}}, "structure": {"cell": {"a": 5.707, "b": 6.04, "c": 10.19, "beta": 119.96}, "sites": [["Ag", "4e", 0.1984, 0.1162, 0.2559], ["S", "4e", 0.1527, 0.6215, 0.0663], ["O", "4e", 0.0068, 0.7798, 0.1092], ["O", "4e", 0.2373, 0.7116, 0.9638], ["O", "4e", 0.3629, 0.4958, 0.1937]], "relaxed_in": "r²SCAN", "starting_structure": "a calculated one from the Alexandria database"}, "ground_state": {"method": "r²SCAN", "program": "our DFT code", "energy_above_hull_meV_per_atom": 62, "magnetic_order": "none"}, "notes_on_the_results": {"notes": ["The basins leave out 3% of the cell, where the density is under 0.001 electrons per bohr³."]}, "run_times": {"this_property": ["Our DFT code, r²SCAN single point with Bader charges (20 atoms, 126 k-points): 16 s on 16 vCPUs (AMD EPYC)."]}}